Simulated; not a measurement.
{"material": "amorphous SiO₂/largely crystalline HfO₂ with an oxide layer of 75% V and 25% Tc", "family": "dipole layers between amorphous silica and largely crystalline hafnia", "design": {"dopant": "Tc", "codopant": "V", "share": 75}, "added_cations_1e14_per_cm2": {"Tc": 1.81, "V": 5.44}, "method": "Learned potentials made this structure. NEP89 quenched the two films, and PET-MAD relaxed them, and then, with every mass set to 25 u, melted the middle of the stack at 5000 K, held it at 3200 K for 4.5 ps, cooled it to 1400 K in 9 ps and then to 100 K, and relaxed it. r²SCAN at 500 eV (PAW, Γ point, dipole correction) then relaxed it for up to 12 steps, towards 0.12 eV/Å. Atoms tagged 0 stayed where the potentials put them, and those tagged 2 moved as one body. The undoped stacks' and crystalline oxides' values were calculated beforehand in the DFT code, with the same PAW files. A threshold shift is the vacuum step of a blank, which is the same stack with a layer of HfO₂, less this stack's. In trials with Tc alone, no chain of bonds joined the silica to the hafnia in 8 of 11 cells. The shift of such a cell is that of two separate faces with the oxide between them, and not of a bonded gate stack.", "check_against_measurements": "This method missed its check: for six elements, differences between mean shifts were 0.32 V off, where 0.25 was allowed and predicting no change gives 0.44. That supports a large change's direction, and not its size. The other quantities are unchecked. No measured shift was compared for Tc. No measured shift was compared for V.", "limits": "There is no silicon channel, gate metal or fixed charge, and the layer was put at the interface by hand. The potentials have no explicit long-range electrostatics. PET-MAD's energies favour large dipoles more than r²SCAN's do, so it probably exaggerates differences between layers. The slab's free faces can set its gap. The melt's height is fixed by an assumed volume for each oxide, which the added thickness mostly repeats.", "note": "This is one small glass. Its step scatters from glass to glass by 0.6 to 1.2 V, depending on the layer, so only the mean of many is a prediction. A state's shares are as the DFT code divides it among the atoms, and another division would give other shares.", "zero_of_the_shifts": "The blank only adds HfO₂ to HfO₂, which should shift nothing, yet its vacuum step lies 0.26 ± 0.05 V from that of the stack with no layer, for an unknown cause. So the zero of these shifts is unsure by about that much, and those from the blank were mostly more negative than the measured ones. This layer's mean shift is negative from the blank and positive from the stack with no layer, so the calculation doesn't show which way it moves a threshold.", "r2SCAN": {"vacuum_step_hafnia_less_silica_eV": -1.553, "slab_gap_eV": 2.598, "highest_filled_state_shares": {"O": 0.94, "Si": 0.0, "Hf": 0.03, "V": 0.02, "Tc": 0.0}, "lowest_empty_state_shares": {"O": 0.27, "Si": 0.0, "Hf": 0.04, "V": 0.67, "Tc": 0.03}, "threshold_shift_V": 0.526, "largest_force_left_eV_per_angstrom": 0.07, "dopants": {"Tc": {"effective_coordination_number": 3.9, "oxygen_bond_angstrom": 1.712, "share_of_its_oxygens_on_Si": 0.0, "share_of_its_oxygens_on_Hf": 0.5}, "V": {"effective_coordination_number": 3.81, "oxygen_bond_angstrom": 1.712, "share_of_its_oxygens_on_Si": 0.22, "share_of_its_oxygens_on_Hf": 0.7}}, "Si_O_Si_bridges": 45, "oxygens_on_one_Si": 6, "O_O_bonds": 0}, "structure_from_the_learned_potentials": {"cell_angstrom": [10.5, 10.5, 31.0], "elements": "O Si O Si O O O O O O Si O Si O O O O Si O Si O O O Si O O Si O O O O Si Si Si O O Si O Si O O O O O O O Si Si Si O Si O Si Si O Si O O O O Si O Si Si O O O O O O Si O O Hf O O O O O O O Hf O O Hf O O Hf Hf Hf Hf O O O O O Hf O O O O O Hf O Hf Hf Hf O Hf O Hf Hf O O O Hf O Hf Hf O O O O Hf O O O O O O Hf O O Hf O O Hf O O Hf Hf O O O V Tc O O O V V V O Tc O O O O O V O V O O O O O O O O O O O O", "tags": "100011000101101101011011100110011111000111001110001001111000010000000100112112122211122211122211212112212121122112112112212212222112221121122211111111111111111111111111111111", "positions_angstrom": [[1.254, 2.658, 10.788], [8.499, 0.38, 6.662], [6.005, 5.307, 8.254], [9.253, 5.872, 7.197], [7.014, 2.095, 12.253], [6.982, 3.729, 10.133], [2.183, 1.842, 8.443], [8.112, 10.235, 8.105], [0.698, 2.908, 6.522], [6.191, 9.012, 9.516], [9.8, 2.844, 7.369], [9.783, 6.172, 10.926], [0.98, 1.673, 9.55], [5.594, 0.103, 7.636], [3.121, 3.647, 12.301], [9.043, 0.622, 11.365], [1.512, 9.627, 8.111], [6.458, 8.525, 11.03], [10.091, 1.973, 8.706], [9.01, 7.284, 10.057], [4.379, 4.057, 9.989], [7.318, 10.379, 5.65], [6.765, 0.995, 9.965], [4.175, 4.563, 11.521], [6.912, 9.802, 11.95], [7.854, 5.862, 6.365], [1.434, 7.113, 6.348], [0.923, 7.531, 14.76], [2.877, 8.259, 10.062], [1.994, 0.681, 6.082], [9.397, 4.352, 7.736], [0.028, 6.182, 14.975], [10.193, 9.997, 11.12], [1.552, 3.274, 12.246], [9.569, 6.113, 13.666], [5.094, 7.974, 11.632], [5.011, 2.874, 6.447], [5.503, 6.865, 6.147], [4.252, 7.87, 6.155], [7.561, 7.355, 10.824], [2.732, 8.216, 12.666], [0.863, 0.244, 10.303], [9.069, 6.907, 8.46], [4.816, 9.271, 5.439], [9.68, 8.746, 10.229], [3.492, 6.02, 11.427], [6.988, 3.659, 11.763], [2.5, 8.381, 8.503], [2.096, 2.129, 6.838], [8.59, 2.023, 6.64], [3.541, 7.624, 11.409], [5.71, 4.23, 5.866], [5.738, 3.947, 9.13], [9.653, 5.29, 12.277], [8.343, 4.346, 12.269], [7.434, 0.764, 11.435], [0.555, 4.522, 12.327], [1.685, 7.072, 7.967], [0.053, 6.23, 6.229], [9.991, 10.393, 6.356], [1.025, 9.971, 6.581], [5.632, 4.427, 12.253], [6.66, 10.376, 8.817], [6.28, 5.552, 6.653], [3.852, 8.416, 7.621], [5.303, 1.534, 5.565], [3.381, 3.003, 6.413], [5.571, 2.79, 7.992], [1.128, 8.597, 5.753], [10.483, 2.524, 16.055], [5.718, 0.02, 6.012], [2.946, 6.941, 5.662], [8.137, 5.204, 21.95], [8.303, 9.364, 20.182], [6.34, 9.243, 23.741], [6.314, 6.486, 20.589], [9.746, 8.001, 19.989], [6.337, 3.996, 23.743], [8.007, 8.613, 18.17], [8.09, 3.67, 25.554], [8.09, 8.922, 25.554], [4.588, 5.111, 24.036], [0.207, 9.437, 12.553], [2.774, 4.147, 20.238], [2.968, 2.057, 21.423], [9.838, 9.244, 23.738], [1.096, 1.228, 25.501], [8.088, 10.359, 24.028], [6.444, 4.253, 21.148], [2.949, 6.059, 21.39], [9.684, 6.633, 21.495], [9.842, 1.27, 23.547], [4.59, 1.228, 25.5], [2.836, 3.998, 23.743], [6.854, 0.759, 19.476], [3.144, 1.607, 19.574], [4.59, 10.358, 24.029], [4.652, 5.105, 21.988], [1.087, 3.668, 25.561], [6.03, 4.832, 16.415], [2.68, 2.857, 16.204], [6.339, 6.521, 23.552], [2.838, 7.774, 25.133], [4.359, 7.861, 21.85], [2.838, 2.521, 25.128], [3.334, 3.164, 18.265], [9.839, 2.524, 25.129], [1.214, 0.466, 17.389], [2.682, 9.212, 21.273], [1.084, 8.921, 25.555], [1.089, 5.109, 24.036], [9.547, 1.657, 21.337], [0.142, 8.562, 17.644], [2.841, 1.274, 23.541], [0.933, 2.605, 21.461], [9.631, 6.832, 18.236], [4.584, 3.668, 25.557], [6.214, 0.987, 21.414], [0.681, 4.093, 20.036], [9.842, 3.993, 23.742], [8.082, 1.231, 25.498], [0.994, 5.28, 21.84], [1.095, 6.481, 25.505], [1.088, 10.36, 24.028], [8.17, 0.097, 21.877], [2.843, 6.524, 23.549], [2.837, 9.249, 23.746], [9.838, 6.52, 23.551], [8.091, 6.48, 25.507], [5.05, 2.642, 21.337], [10.17, 1.732, 17.989], [6.337, 1.271, 23.542], [4.59, 8.918, 25.554], [6.34, 7.772, 25.133], [1.544, 7.665, 21.533], [7.693, 5.983, 18.242], [9.839, 7.776, 25.13], [2.16, 9.391, 19.35], [5.182, 2.385, 17.741], [6.337, 2.523, 25.126], [8.091, 5.11, 24.034], [4.589, 6.478, 25.511], [3.376, 6.887, 19.582], [4.309, 0.185, 21.853], [1.312, 3.144, 15.276], [7.715, 9.447, 16.569], [9.639, 2.828, 19.67], [2.695, 8.081, 17.061], [9.636, 0.364, 19.687], [2.717, 6.598, 18.032], [1.435, 8.827, 13.681], [6.15, 7.712, 21.652], [1.398, 0.064, 21.898], [6.015, 5.683, 17.854], [3.349, 5.177, 17.403], [1.124, 6.106, 18.415], [8.073, 7.947, 21.82], [5.331, 7.209, 17.576], [6.37, 10.457, 16.689], [1.591, 9.358, 17.761], [1.047, 4.884, 15.078], [6.78, 2.119, 18.344], [8.195, 2.066, 17.403], [1.218, 3.107, 18.337], [9.091, 10.396, 16.257], [5.143, 4.777, 19.11], [7.686, 2.548, 21.601], [7.063, 3.443, 19.328], [1.327, 2.433, 13.627], [9.711, 5.496, 19.821], [6.261, 9.204, 20.729], [9.69, 6.273, 16.329], [1.97, 9.997, 14.591], [7.494, 8.341, 15.328]]}, "structure_after_r2SCAN": {"cell_angstrom": [10.5, 10.5, 31.0], "elements": "O Si O Si O O O O O O Si O Si O O O O Si O Si O O O Si O O Si O O O O Si Si Si O O Si O Si O O O O O O O Si Si Si O Si O Si Si O Si O O O O Si O Si Si O O O O O O Si O O Hf O O O O O O O Hf O O Hf O O Hf Hf Hf Hf O O O O O Hf O O O O O Hf O Hf Hf Hf O Hf O Hf Hf O O O Hf O Hf Hf O O O O Hf O O O O O O Hf O O Hf O O Hf O O Hf Hf O O O V Tc O O O V V V O Tc O O O O O V O V O O O O O O O O O O O O", "tags": "100011000101101101011011100110011111000111001110001001111000010000000100112112122211122211122211212112212121122112112112212212222112221121122211111111111111111111111111111111", "positions_angstrom": [[1.222, 2.725, 10.763], [8.499, 0.38, 6.662], [6.005, 5.307, 8.254], [9.253, 5.872, 7.197], [7.029, 2.095, 12.253], [6.988, 3.715, 10.116], [2.183, 1.842, 8.443], [8.112, 10.235, 8.105], [0.698, 2.908, 6.522], [6.194, 9.012, 9.513], [9.8, 2.844, 7.369], [9.808, 6.214, 10.881], [0.982, 1.698, 9.548], [5.594, 0.103, 7.636], [3.128, 3.645, 12.302], [9.049, 0.648, 11.332], [1.512, 9.627, 8.111], [6.459, 8.535, 11.029], [10.091, 1.973, 8.706], [9.009, 7.318, 10.037], [4.391, 4.056, 10.005], [7.318, 10.379, 5.65], [6.755, 0.996, 9.963], [4.202, 4.56, 11.538], [6.934, 9.809, 11.94], [7.854, 5.862, 6.365], [1.434, 7.113, 6.348], [0.779, 7.596, 14.725], [2.88, 8.242, 10.065], [1.994, 0.681, 6.082], [9.397, 4.352, 7.736], [-0.156, 6.273, 14.93], [10.195, 10.024, 11.089], [1.542, 3.344, 12.212], [9.456, 6.169, 13.581], [5.087, 8.015, 11.643], [5.011, 2.874, 6.447], [5.503, 6.865, 6.147], [4.252, 7.87, 6.155], [7.568, 7.369, 10.821], [2.703, 8.206, 12.668], [0.891, 0.274, 10.314], [9.069, 6.907, 8.46], [4.816, 9.271, 5.439], [9.67, 8.787, 10.188], [3.54, 6.024, 11.456], [7.022, 3.651, 11.743], [2.5, 8.381, 8.503], [2.096, 2.129, 6.838], [8.59, 2.023, 6.64], [3.544, 7.628, 11.42], [5.71, 4.23, 5.866], [5.738, 3.947, 9.13], [9.666, 5.328, 12.219], [8.415, 4.309, 12.181], [7.442, 0.771, 11.422], [0.618, 4.651, 12.299], [1.685, 7.072, 7.967], [0.053, 6.23, 6.229], [9.991, 10.393, 6.356], [1.025, 9.971, 6.581], [5.671, 4.424, 12.252], [6.66, 10.376, 8.817], [6.28, 5.552, 6.653], [3.852, 8.416, 7.621], [5.303, 1.534, 5.565], [3.381, 3.003, 6.413], [5.571, 2.79, 7.992], [1.128, 8.597, 5.753], [10.201, 2.633, 15.913], [5.718, 0.02, 6.012], [2.946, 6.941, 5.662], [7.725, 5.437, 21.848], [7.914, 9.581, 20.094], [5.937, 9.491, 23.634], [5.928, 6.728, 20.46], [9.32, 8.18, 19.884], [5.935, 4.244, 23.635], [7.582, 8.854, 18.064], [7.688, 3.918, 25.446], [7.687, 9.169, 25.446], [4.185, 5.358, 23.928], [0.193, 9.446, 12.52], [2.393, 4.326, 20.174], [2.569, 2.337, 21.331], [9.436, 9.492, 23.63], [0.694, 1.476, 25.393], [7.686, 10.607, 23.92], [6.039, 4.478, 21.038], [2.548, 6.297, 21.279], [9.255, 6.816, 21.382], [9.439, 1.517, 23.439], [4.188, 1.476, 25.393], [2.433, 4.245, 23.636], [6.521, 1.016, 19.369], [2.755, 1.794, 19.513], [4.188, 10.606, 23.921], [4.255, 5.352, 21.883], [0.684, 3.916, 25.453], [5.639, 4.953, 16.314], [2.412, 2.916, 16.17], [5.936, 6.768, 23.444], [2.436, 8.022, 25.025], [3.971, 8.092, 21.739], [2.436, 2.769, 25.02], [2.967, 3.328, 18.192], [9.437, 2.771, 25.021], [0.904, 0.638, 17.305], [2.307, 9.476, 21.19], [0.682, 9.169, 25.447], [0.686, 5.356, 23.928], [9.163, 1.876, 21.214], [-0.238, 8.742, 17.551], [2.439, 1.522, 23.433], [0.531, 2.834, 21.359], [9.28, 6.999, 18.137], [4.182, 3.916, 25.449], [5.825, 1.217, 21.302], [0.287, 4.305, 19.899], [9.439, 4.241, 23.634], [7.679, 1.479, 25.39], [0.578, 5.517, 21.717], [0.692, 6.728, 25.397], [0.685, 10.608, 23.92], [7.782, 0.322, 21.77], [2.441, 6.772, 23.441], [2.435, 9.496, 23.638], [9.436, 6.768, 23.443], [7.688, 6.728, 25.399], [4.674, 2.876, 21.218], [9.793, 1.906, 17.863], [5.934, 1.518, 23.434], [4.188, 9.166, 25.446], [5.937, 8.02, 25.025], [1.208, 7.903, 21.41], [7.322, 6.21, 18.073], [9.437, 8.024, 25.022], [1.799, 9.565, 19.257], [4.821, 2.581, 17.682], [5.934, 2.771, 25.018], [7.688, 5.358, 23.926], [4.186, 6.725, 25.403], [3.044, 7.055, 19.46], [3.927, 0.419, 21.766], [1.078, 3.228, 15.208], [7.48, 9.76, 16.504], [9.263, 3.019, 19.547], [2.328, 8.237, 16.987], [9.258, 0.553, 19.578], [2.338, 6.756, 17.945], [1.4, 8.844, 13.656], [5.758, 7.939, 21.536], [0.978, 0.286, 21.796], [5.647, 5.857, 17.721], [2.952, 5.33, 17.306], [0.751, 6.26, 18.414], [7.663, 8.177, 21.737], [4.922, 7.346, 17.394], [6.111, 10.734, 16.525], [1.226, 9.53, 17.676], [0.845, 4.969, 15.071], [6.437, 2.381, 18.247], [7.829, 2.384, 17.28], [0.852, 3.289, 18.228], [8.873, 10.762, 16.45], [4.776, 5.006, 19.017], [7.293, 2.774, 21.494], [6.722, 3.704, 19.239], [1.212, 2.508, 13.575], [9.275, 5.67, 19.713], [5.866, 9.436, 20.603], [9.447, 6.407, 16.243], [1.919, 10.022, 14.568], [7.445, 8.731, 15.184]]}, "run_times": ["melt and quench of 2 cells with the learned potential PET-MAD, 64 runs (174 atoms): 2,580 to 5,944 s each on 4 vCPUs (AMD EPYC, Intel Xeon).", "r²SCAN relaxation, 127 runs (174 atoms): 127 to 1,290 s each on 16 vCPUs (AMD EPYC, Intel Xeon).", "HSE06 single point, 4 runs (174 atoms): 1,443 to 2,003 s each on 16 vCPUs (Intel Xeon)."]}